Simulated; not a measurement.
{"formula": "La2O3", "space_group": "P-3m1", "property": "a dopant's or impurity's charge states, levels and formation energy", "of": {"defect": "Ti on La's site"}, "series": ["Guests on La's site in La2O3 (P-3m1)", "Ti on La's site in different crystals"], "results": {"r²SCAN": {"method": {"name": "r²SCAN supercell at one k-point, searched from several starting structures in PBEsol, corrected for its size, and set against HSE06's band edges, with the energies of the states that are stable or nearly so from a larger supercell of 120 atoms", "program": "VASP 6.6.1 for the supercells and the alignment of the band edges, and our DFT code for the host's permittivities, gap in HSE06 and competing phases, with our own scripts for the search, the relaxations and the size correction", "known_error": "As it's run here, against 45 measured levels of 3d metals on a site (19 in Si or Ge), this method was 0.21 eV off on average, or 17% of the gap (101% at worst), and mostly too high, where guessing mid-gap is 24% off. Any that it didn't find in the gap (8) count as at its edge. That missed our pass mark, since it often mistook the change from one guest to another. As it's run here, 30 levels of 3d metals were 0.19 eV from measured ones on average, or 22% of their mean depth, and mostly too high. Any that it didn't find in the gap (1) count as at its edge. The tests of the method as it's run here weren't blind: the calculation, and our rules for which values count, were refined after results on those cases had been seen, though nothing was fitted to them. With earlier builds and no larger supercell, a blind test passed our mark on 28 levels of Ti to Cu, nearly all in tetrahedral semiconductors, whose depths were 0.18 eV from measured ones on average (21% of the mean depth), though both in gaps of over 3.5 eV were 0.8 eV too high. Formation energies were checked only for 8 interstitial 3d metals in Si, and were 0.43 eV (16%) from measured ones on average, and mostly too low.", "formation_energies": "They are VASP's, all lowered by 0.27 eV, which is our DFT code's difference from it on single points at a charge of +1, each with its own elements. That is because VASP's PAW files here are lighter. At a charge of −1 the shifted energy still lies about 0.12 eV below our DFT code's."}, "values": {"host_band_gap_in_HSE06_eV": 5.28, "stable_charges": [1, 0, -1, -2, -4, -5], "further_charges_may_be_stable": true, "transition_levels": [{"charges": "+1/0", "above_valence_band_eV": 4.24, "below_conduction_band_eV": 1.04}, {"charges": "0/-1", "above_valence_band_eV": 4.59, "below_conduction_band_eV": 0.7}, {"charges": "-1/-2", "above_valence_band_eV": 4.81, "below_conduction_band_eV": 0.47}, {"charges": "-2/-4", "above_valence_band_eV": 5.05, "below_conduction_band_eV": 0.23}, {"charges": "-4/-5", "above_valence_band_eV": 5.11, "below_conduction_band_eV": 0.18}], "formation_energy_with_fermi_level_at_valence_band_top_eV": {"+1": -2.67, "0": 1.57, "-1": 6.16, "-2": 10.97, "-3": 16.12, "-4": 21.08, "-5": 26.19}, "formation_energy_with_fermi_level_in_mid_gap_eV": -0.03, "growth_for_these_energies": {"favours_the_defect": "most", "chemical_potentials_from_elements_at_0_K_eV": {"Ti": -0.27, "La": -1.02}, "in_equilibrium_with": ["solid LaTiO₃ from the Materials Project"]}, "unpaired_electrons": {"+1": 0, "0": 1, "-1": null, "-2": 1, "-4": 1, "-5": 0}, "capture_of_a_carrier": {"charge_before": 0, "captures": "hole", "zero_phonon_line_eV": 4.24, "relaxation_energy_eV": 1.25, "mean_phonon_energy_meV": 67, "huang_rhys_factor": 18.7, "classical_barrier_to_nonradiative_capture_eV": 1.78, "emission_peak_if_radiative_eV": 2.99, "emission_width_at_300_K_eV": 0.74}}, "bader_charges": {"method": "Bader's partition of r²SCAN's density in our DFT code, on VASP's structures and spins, in units of e. They are usually much smaller than formal charges.", "by_the_cell's_charge": {"+1": {"guest": 2.21, "atom_that_it_replaces": 2.09, "nearest_neighbours": [{"element": "O", "count": 4, "mean_charge": -1.3, "in_the_perfect_crystal": -1.37}]}, "0": {"guest": 1.92, "atom_that_it_replaces": 2.09, "nearest_neighbours": [{"element": "O", "count": 4, "mean_charge": -1.36, "in_the_perfect_crystal": -1.37}]}, "−1": {"guest": 1.53, "atom_that_it_replaces": 2.09, "nearest_neighbours": [{"element": "O", "count": 4, "mean_charge": -1.38, "in_the_perfect_crystal": -1.39}]}, "−2": {"guest": 1.23, "atom_that_it_replaces": 2.09, "nearest_neighbours": [{"element": "O", "count": 4, "mean_charge": -1.4, "in_the_perfect_crystal": -1.39}]}, "−4": {"guest": 0.89, "atom_that_it_replaces": 2.09, "nearest_neighbours": [{"element": "O", "count": 3, "mean_charge": -1.42, "in_the_perfect_crystal": -1.37}]}, "−5": {"guest": 0.77, "atom_that_it_replaces": 2.09, "nearest_neighbours": [{"element": "O", "count": 3, "mean_charge": -1.43, "in_the_perfect_crystal": -1.37}]}}}, "second_code": {"method": "Our DFT code repeated the stable states in r²SCAN as single points on VASP's structures and spins, with its own PAW files and its own energies of the elements. It then searched each for a lower electronic state, with the spin free and the atoms held. The structures, the band edges, any change in a larger supercell and any hydrogen-like estimate are taken from the first calculation, so those aren't checked.", "levels_above_valence_band": {"(+1/0)": {"VASP_eV": 4.24, "dft_eV": 4.29, "difference_as_percent_of_the_gap": 1.0}, "(0/−1)": {"VASP_eV": 4.59, "dft_eV": 4.65, "difference_as_percent_of_the_gap": 1.2}, "(−1/−2)": {"VASP_eV": 4.81, "dft_eV": 4.79, "difference_as_percent_of_the_gap": -0.5}, "(−2/−4)": {"VASP_eV": 5.05, "dft_eV": 5.03, "difference_as_percent_of_the_gap": -0.5}, "(−4/−5)": {"VASP_eV": 5.11, "dft_eV": 5.07, "difference_as_percent_of_the_gap": -0.8}}, "formation_energy_from_the_elements_in_mid_gap": {"dft_eV": 0.72, "difference_as_percent": -26.8}, "search_by_charge": {"+1": "It found no state more than 0.05 eV lower.", "0": "It found no state more than 0.05 eV lower.", "−1": "It found no state more than 0.05 eV lower.", "−2": "It found no state more than 0.05 eV lower.", "−4": "It found no state more than 0.05 eV lower.", "−5": "It found no state more than 0.05 eV lower."}}, "g0w0": {"method": "Our DFT code ran G₀W₀ from r²SCAN, without spin–orbit coupling, on the host's own cell, with a k-mesh of 5×5×4, and on the defect's closed shells, with the supercell's 60 sites and one k-point. A closed shell's quasiparticle gives the level with the atoms held, and our own code corrects that for the cell's size, taking its charge as a point. VASP's energy of the relaxation that follows is added where an electron leaves, and subtracted where one arrives. A level that takes several electrons at once is the mean of its steps. These levels weren't converged in the cell's size or checked against measurements, and a d or f level can depend strongly on the functional from which G₀W₀ starts.", "host's_gap_eV": 5.56, "levels": {"(+1/0)": {"r²SCAN's_level_as_percent_of_HSE06's_gap": 80, "G₀W₀'s_level_above_its_valence_band_eV": 4.55, "as_percent_of_its_gap": 82, "steps": [{"from_charge": 1, "to_charge": 0, "G₀W₀'s_level_with_the_atoms_held_eV": 5.36, "r²SCAN's_relaxation_energy_eV": 0.86, "change_in_a_larger_supercell_eV": 0.05}]}, "(0/−1)": {"r²SCAN's_level_as_percent_of_HSE06's_gap": 87, "G₀W₀'s_level_above_its_valence_band_eV": 4.71, "as_percent_of_its_gap": 85, "steps": [{"from_charge": -1, "to_charge": 0, "G₀W₀'s_level_with_the_atoms_held_eV": 3.48, "r²SCAN's_relaxation_energy_eV": 1.21, "change_in_a_larger_supercell_eV": 0.03}]}, "(−1/−2)": {"r²SCAN's_level_as_percent_of_HSE06's_gap": 91, "G₀W₀'s_level_above_its_valence_band_eV": 5.21, "as_percent_of_its_gap": 94, "steps": [{"from_charge": -1, "to_charge": -2, "G₀W₀'s_level_with_the_atoms_held_eV": 5.82, "r²SCAN's_relaxation_energy_eV": 0.6}]}, "(−2/−4)": {"r²SCAN's_level_as_percent_of_HSE06's_gap": 96, "G₀W₀'s_level_above_its_valence_band_eV": 5.26, "as_percent_of_its_gap": 94, "steps": [{"from_charge": -3, "to_charge": -2, "G₀W₀'s_level_with_the_atoms_held_eV": 4.41, "r²SCAN's_relaxation_energy_eV": 0.69, "change_in_a_larger_supercell_eV": 0.2}, {"from_charge": -3, "to_charge": -4, "G₀W₀'s_level_with_the_atoms_held_eV": 5.66, "r²SCAN's_relaxation_energy_eV": 0.46, "change_in_a_larger_supercell_eV": 0.01}]}, "(−4/−5)": {"r²SCAN's_level_as_percent_of_HSE06's_gap": 97, "G₀W₀'s_level_above_its_valence_band_eV": 5.36, "as_percent_of_its_gap": 96, "steps": [{"from_charge": -5, "to_charge": -4, "G₀W₀'s_level_with_the_atoms_held_eV": 4.87, "r²SCAN's_relaxation_energy_eV": 0.47, "change_in_a_larger_supercell_eV": 0.03}]}}}}, "HSE06": {"method": {"name": "HSE06 supercell at one k-point, with the atoms relaxed from where r²SCAN left them after a search in PBEsol, and also from where the other hybrid did, and corrected for its size, with r²SCAN's changes of energy in a larger supercell of 120 atoms", "program": "Our DFT code, after the semilocal runs in VASP 6.6.1, with our own scripts for the search, the relaxations and the size correction", "known_error": "As it's run here, against 45 measured levels of 3d metals on a site (19 in Si or Ge), this method was 0.18 eV off on average, or 16% of the gap (101% at worst), where guessing mid-gap is 24% off. Any that it didn't find in the gap (7) count as at its edge. That missed our pass mark, since it often mistook the change from one guest to another. As it's run here, 30 levels of 3d metals were 0.18 eV from measured ones on average, or 21% of their mean depth. Any that it didn't find in the gap (5) count as at its edge. The tests of the method as it's run here weren't blind: the calculation, and our rules for which values count, were refined after results on those cases had been seen, though nothing was fitted to them."}, "values": {"host_band_gap_eV": 5.23, "stable_charges": [1, 0, -1, -2, -4, -5], "further_charges_may_be_stable": true, "transition_levels": [{"charges": "+1/0", "above_valence_band_eV": 4.06, "below_conduction_band_eV": 1.17}, {"charges": "0/-1", "above_valence_band_eV": 4.76, "below_conduction_band_eV": 0.48}, {"charges": "-1/-2", "above_valence_band_eV": 4.83, "below_conduction_band_eV": 0.4}, {"charges": "-2/-4", "above_valence_band_eV": 5.15, "below_conduction_band_eV": 0.08}, {"charges": "-4/-5", "above_valence_band_eV": 5.21, "below_conduction_band_eV": 0.02}], "capture_of_a_carrier": {"charge_before": 0, "captures": "hole", "zero_phonon_line_eV": 4.06, "relaxation_energy_eV": 1.46, "mean_phonon_energy_meV": 68, "huang_rhys_factor": 21.6, "classical_barrier_to_nonradiative_capture_eV": 1.16, "emission_peak_if_radiative_eV": 2.6, "emission_width_at_300_K_eV": 0.8}}, "second_code": {"method": "For a random sample, VASP repeated this study in HSE06 with its own PAW files, from the same structures of r²SCAN's, which it relaxed. It shares the host's gap, the step from the supercell's k-point to the valence-band top, the permittivity and r²SCAN's changes in a larger supercell. It tried only the spins that r²SCAN had, and made no search for a lower state.", "levels_above_valence_band": {"(+1/0)": {"dft_eV": 4.06, "VASP_eV": 3.97, "difference_as_percent_of_the_gap": -1.7}, "(0/−1)": {"dft_eV": 4.76, "VASP_eV": 4.74, "difference_as_percent_of_the_gap": -0.3}, "(−1/−2)": {"dft_eV": 4.83, "VASP_eV": 4.82, "difference_as_percent_of_the_gap": -0.2}, "(−2/−4)": {"dft_eV": 5.15, "VASP_eV": 5.15, "difference_as_percent_of_the_gap": 0.0}, "(−4/−5)": {"dft_eV": 5.21, "VASP_eV": 5.21, "difference_as_percent_of_the_gap": 0.0}}, "formation_energy_from_the_elements_in_mid_gap": {"dft_eV": 0.51, "VASP_eV": 0.76, "difference_as_percent": 48.3}}}, "DD-RSH-CAM": {"method": {"name": "DD-RSH-CAM supercell at one k-point, with the atoms relaxed from where r²SCAN left them after a search in PBEsol, and corrected for its size, with r²SCAN's changes of energy in a larger supercell of 120 atoms", "program": "Our DFT code, after the semilocal runs in VASP 6.6.1, with our own scripts for the search, the relaxations and the size correction", "known_error": "As it's run here, against 42 measured levels of 3d metals on a site (19 in Si or Ge), this method was 0.23 eV off on average, or 19% of the gap (89% at worst), where guessing mid-gap is 24% off. Any that it didn't find in the gap (7) count as at its edge. That missed our pass mark, since it often mistook the change from one guest to another. It gave no value for 3 more. As it's run here, 27 levels of 3d metals were 0.44 eV from measured ones on average, or 51% of their mean depth. We count that as a miss. Any that it didn't find in the gap (7) count as at its edge. It gave no value for 3 more, which may be the harder ones. The tests of the method as it's run here weren't blind: the calculation, and our rules for which values count, were refined after results on those cases had been seen, though nothing was fitted to them."}, "values": {"host_band_gap_eV": 6.23, "stable_charges": [1, 0, -2, -4, -5], "further_charges_may_be_stable": true, "transition_levels": [{"charges": "+1/0", "above_valence_band_eV": 4.55, "below_conduction_band_eV": 1.68}, {"charges": "0/-2", "above_valence_band_eV": 5.58, "below_conduction_band_eV": 0.66}, {"charges": "-2/-4", "above_valence_band_eV": 5.86, "below_conduction_band_eV": 0.37}, {"charges": "-4/-5", "above_valence_band_eV": 6.02, "below_conduction_band_eV": 0.21}], "capture_of_a_carrier": {"charge_before": 0, "captures": "hole", "zero_phonon_line_eV": 4.55, "relaxation_energy_eV": 1.64, "mean_phonon_energy_meV": 69, "huang_rhys_factor": 23.5, "classical_barrier_to_nonradiative_capture_eV": 1.3, "emission_peak_if_radiative_eV": 2.92, "emission_width_at_300_K_eV": 0.85}}, "second_code": {"method": "For a random sample, VASP repeated this study in DD-RSH-CAM with its own PAW files, from the same structures of r²SCAN's, which it relaxed. It shares the host's gap, the step from the supercell's k-point to the valence-band top, the permittivity and r²SCAN's changes in a larger supercell. It tried only the spins that r²SCAN had, and made no search for a lower state.", "levels_above_valence_band": {"(+1/0)": {"dft_eV": 4.55, "VASP_eV": 4.42, "difference_as_percent_of_the_gap": -2.1}, "(−2/−4)": {"dft_eV": 5.86, "VASP_eV": 5.83, "difference_as_percent_of_the_gap": -0.5}, "(−4/−5)": {"dft_eV": 6.02, "VASP_eV": 6.09, "difference_as_percent_of_the_gap": 1.1}}, "differences": "The charges that come out stable in the supercell, before any doubt of them, are +1, 0, −2, −4, −5 in our DFT code, but +1, 0, −1, −2, −4, −5 in VASP."}}}, "formation_energy_from_the_elements_in_mid_gap": {"about": "The guest comes from its element at 0 K, and any atom that it replaces returns to its own, so no compound limits their chemical potentials. The Fermi level is in the middle of HSE06's gap, and each method has its own lowest charge there. The elements have r²SCAN's structures and magnetic orders in each method, but for weak moments and moves worth under 0.05 eV, and any change that r²SCAN found in a larger supercell is added in each. Unless it's noted otherwise, the r²SCAN and rev-vdW-DF2 values are VASP's, shifted by our DFT code's difference from it on single points in r²SCAN. The HSE06 value comes from the same code and supercells as its levels, with no dispersion forces. The rev-vdW-DF2 value comes from single points in VASP on r²SCAN's structures and spins, at each charge within 0.5 eV of the lowest in r²SCAN. HSE06's and rev-vdW-DF2's formation energies haven't been checked against measurements. HSE06's value rests on elemental La and Ti, and a hybrid is poorly suited to a metal with partly filled d bands. The shift of VASP's values is 0.27 eV downwards.", "r²SCAN": {"program": "VASP, shifted towards our DFT code", "charge": 1, "energy_eV": 0.72}, "HSE06": {"program": "our DFT code", "charge": 1, "energy_eV": 0.51, "by_charge_with_fermi_level_at_valence_band_top_eV": {"+1": -2.1, "0": 1.96, "−1": 6.71, "−2": 11.54, "−4": 21.85, "−5": 27.06}}, "rev-vdW-DF2": {"program": "VASP, shifted towards our DFT code", "charge": 1, "energy_eV": 0.9}, "agreement": {"on_the_sign": "they agree", "spread_eV": 0.39, "spread_as_percent_of_the_mean_size": 55}}, "explaining_quantities": {"about": "These are for the first supercell, and the charges that came out stable, except those whose energy is only an estimate. Each functional relaxes from the last one's structure, and stops once it's predicted to gain under 8 meV more (16 in r²SCAN, after its first step), so distances may be a few hundredths of an Å off its own minimum, or still the last one's. One k-point can split bonds that should be equal, by as much as 6% for a soft centre in a narrow gap, and so a splitting of that size doesn't show a real distortion. A guest's move off its site may be false too. Orbitals are Kohn–Sham ones at the supercell's one k-point, which misses the band edges, and count from that functional's own valence-band top with no correction for the cell's charge, so they aren't transition levels. The nearest atoms needn't all be bonded.", "host_band_edges_on_r²SCAN's_structure_with_the_mean_potentials_aligned": {"r²SCAN": {"valence_band_top_eV": 0.0, "conduction_band_bottom_eV": 4.24}, "HSE06": {"valence_band_top_eV": -0.69, "conduction_band_bottom_eV": 4.59}}, "host_static_permittivity_in_r²SCAN_principal_values": [26.0, 26.0, 26.7], "r²SCAN": {"moments_and_shares": "within VASP's atomic spheres", "nearest_atoms_of_the_replaced_atom_Å": {"O": [2.36, 2.36, 2.36, 2.45, 2.73, 2.73, 2.73]}, "by_charge": {"+1": {"nearest_atoms_Å": {"O": [1.84, 1.84, 1.84, 1.84], "La": [3.43, 3.44, 3.44]}, "guest_off_its_site_Å": 0.74, "largest_move_of_a_host_atom_Å": 0.44, "the_cell's_moment_μB": 0, "highest_filled_orbital": {"eV": 0.01, "percent_on_the_guest": 0}, "lowest_empty_orbital": {"eV": 3.88, "percent_on_the_guest": 78}}, "0": {"nearest_atoms_Å": {"O": [1.9, 1.94, 2.0, 2.02, 3.35, 3.39, 3.44]}, "guest_off_its_site_Å": 0.62, "largest_move_of_a_host_atom_Å": 0.34, "the_cell's_moment_μB": 1, "moment_on_the_guest_μB": 0.86, "highest_filled_orbital": {"eV": 3.36, "percent_on_the_guest": 85}, "lowest_empty_orbital": {"eV": 4.23, "percent_on_the_guest": 64}}, "-1": {"is_settled": false, "nearest_atoms_Å": {"O": [1.94, 1.95, 1.98, 2.03, 3.31], "La": [3.26, 3.28]}, "guest_off_its_site_Å": 0.91, "largest_move_of_a_host_atom_Å": 0.38, "the_cell's_moment_μB": 0, "highest_filled_orbital": {"eV": 3.0, "percent_on_the_guest": 71}, "lowest_empty_orbital": {"eV": 4.35, "percent_on_the_guest": 29}}, "-2": {"nearest_atoms_Å": {"O": [1.95, 1.96, 2.1, 2.25], "La": [3.23, 3.26, 3.31]}, "guest_off_its_site_Å": 0.91, "largest_move_of_a_host_atom_Å": 0.37, "the_cell's_moment_μB": 1, "moment_on_the_guest_μB": 0.84, "highest_filled_orbital": {"eV": 3.52, "percent_on_the_guest": 77}, "lowest_empty_orbital": {"eV": 4.4, "percent_on_the_guest": 6}}, "-4": {"nearest_atoms_Å": {"O": [1.97, 1.98, 1.98, 3.28, 3.35, 3.41], "La": [3.33]}, "guest_off_its_site_Å": 0.47, "largest_move_of_a_host_atom_Å": 1.41, "the_cell's_moment_μB": 1, "moment_on_the_guest_μB": 0.32, "highest_filled_orbital": {"eV": 3.61, "percent_on_the_guest": 39}, "lowest_empty_orbital": {"eV": 4.14, "percent_on_the_guest": 17}}, "-5": {"nearest_atoms_Å": {"O": [1.98, 1.98, 1.98, 3.37], "La": [3.33, 3.33, 3.34]}, "guest_off_its_site_Å": 0.48, "largest_move_of_a_host_atom_Å": 1.47, "the_cell's_moment_μB": 0, "highest_filled_orbital": {"eV": 3.62, "percent_on_the_guest": 30}, "lowest_empty_orbital": {"eV": 4.32, "percent_on_the_guest": 10}}}}, "HSE06": {"moments_and_shares": "Hirshfeld's and Voronoi's, in our DFT code", "nearest_atoms_of_the_replaced_atom_Å": {"O": [2.36, 2.36, 2.36, 2.44, 2.73, 2.73, 2.73]}, "by_charge": {"+1": {"nearest_atoms_Å": {"O": [1.82, 1.83, 1.83, 1.83], "La": [3.42, 3.42, 3.42]}, "guest_off_its_site_Å": 0.75, "largest_move_of_a_host_atom_Å": 0.46, "the_cell's_moment_μB": 0, "highest_filled_orbital": {"eV": 0.01, "percent_on_the_guest": 0}, "lowest_empty_orbital": {"eV": 5.24, "percent_on_the_guest": 36}}, "0": {"nearest_atoms_Å": {"O": [1.89, 1.93, 1.99, 2.02, 3.36, 3.41], "La": [3.43]}, "guest_off_its_site_Å": 0.62, "largest_move_of_a_host_atom_Å": 0.34, "the_cell's_moment_μB": 1, "moment_on_the_guest_μB": 0.87, "highest_filled_orbital": {"eV": 2.86, "percent_on_the_guest": 76}, "lowest_empty_orbital": {"eV": 5.36, "percent_on_the_guest": 3}}, "-1": {"nearest_atoms_Å": {"O": [1.94, 1.95, 1.98, 2.03], "La": [3.25, 3.27, 3.32]}, "guest_off_its_site_Å": 0.94, "largest_move_of_a_host_atom_Å": 0.39, "the_cell's_moment_μB": 0, "highest_filled_orbital": {"eV": 3.28, "percent_on_the_guest": 62}, "lowest_empty_orbital": {"eV": 5.45, "percent_on_the_guest": 5}}, "-2": {"nearest_atoms_Å": {"O": [1.94, 1.95, 2.1, 2.28], "La": [3.22, 3.25, 3.28]}, "guest_off_its_site_Å": 0.92, "largest_move_of_a_host_atom_Å": 0.38, "the_cell's_moment_μB": 1, "moment_on_the_guest_μB": 1.03, "highest_filled_orbital": {"eV": 3.91, "percent_on_the_guest": 32}, "lowest_empty_orbital": {"eV": 5.44, "percent_on_the_guest": 7}}, "-4": {"nearest_atoms_Å": {"O": [1.98, 2.0, 2.05, 3.24, 3.33, 3.38], "La": [3.34]}, "guest_off_its_site_Å": 0.45, "largest_move_of_a_host_atom_Å": 1.35, "the_cell's_moment_μB": 1, "moment_on_the_guest_μB": 0.78, "highest_filled_orbital": {"eV": 4.05, "percent_on_the_guest": 19}, "lowest_empty_orbital": {"eV": 5.21, "percent_on_the_guest": 9}}, "-5": {"nearest_atoms_Å": {"O": [1.97, 1.98, 1.98, 3.4], "La": [3.31, 3.31, 3.33]}, "guest_off_its_site_Å": 0.48, "largest_move_of_a_host_atom_Å": 1.47, "the_cell's_moment_μB": 0, "highest_filled_orbital": {"eV": 4.11, "percent_on_the_guest": 22}, "lowest_empty_orbital": {"eV": 5.26, "percent_on_the_guest": 11}}}}, "DD-RSH-CAM": {"moments_and_shares": "Hirshfeld's and Voronoi's, in our DFT code", "nearest_atoms_of_the_replaced_atom_Å": {"O": [2.36, 2.36, 2.36, 2.44, 2.73, 2.73, 2.73]}, "by_charge": {"+1": {"nearest_atoms_Å": {"O": [1.8, 1.81, 1.81, 1.81], "La": [3.4, 3.4, 3.4]}, "guest_off_its_site_Å": 0.77, "largest_move_of_a_host_atom_Å": 0.48, "the_cell's_moment_μB": 0, "highest_filled_orbital": {"eV": 0.0, "percent_on_the_guest": 0}, "lowest_empty_orbital": {"eV": 6.37, "percent_on_the_guest": 5}}, "0": {"nearest_atoms_Å": {"O": [1.89, 1.92, 1.97, 2.01, 3.38], "La": [3.42, 3.42]}, "guest_off_its_site_Å": 0.62, "largest_move_of_a_host_atom_Å": 0.35, "the_cell's_moment_μB": 1, "moment_on_the_guest_μB": 0.89, "highest_filled_orbital": {"eV": 2.25, "percent_on_the_guest": 74}, "lowest_empty_orbital": {"eV": 6.41, "percent_on_the_guest": 2}}, "-2": {"nearest_atoms_Å": {"O": [1.94, 1.94, 2.1, 2.27], "La": [3.21, 3.24, 3.25]}, "guest_off_its_site_Å": 0.94, "largest_move_of_a_host_atom_Å": 0.38, "the_cell's_moment_μB": 1, "moment_on_the_guest_μB": 1.12, "highest_filled_orbital": {"eV": 4.3, "percent_on_the_guest": 28}, "lowest_empty_orbital": {"eV": 6.48, "percent_on_the_guest": 9}}, "-4": {"nearest_atoms_Å": {"O": [1.98, 2.01, 2.07, 3.25, 3.35, 3.39], "La": [3.38]}, "guest_off_its_site_Å": 0.45, "largest_move_of_a_host_atom_Å": 1.35, "the_cell's_moment_μB": 1, "moment_on_the_guest_μB": 1.0, "highest_filled_orbital": {"eV": 4.43, "percent_on_the_guest": 16}, "lowest_empty_orbital": {"eV": 6.26, "percent_on_the_guest": 8}}, "-5": {"nearest_atoms_Å": {"O": [1.93, 1.93, 1.94, 3.41], "La": [3.36, 3.36, 3.39]}, "guest_off_its_site_Å": 0.43, "largest_move_of_a_host_atom_Å": 1.48, "the_cell's_moment_μB": 0, "highest_filled_orbital": {"eV": 4.46, "percent_on_the_guest": 18}, "lowest_empty_orbital": {"eV": 6.22, "percent_on_the_guest": 12}}}}}, "structure": {"host": {"relaxed_in": "r²SCAN", "relaxed_by": "our DFT code", "cell": {"a": 3.935, "c": 6.127}, "sites": [["La", "2d", "1/3", "2/3", 0.2462], ["O", "1a", 0, 0, 0], ["O", "2d", "1/3", "2/3", 0.6461]], "starting_structure": "a calculated one from the Materials Project"}, "defect_in_r²SCAN": {"supercell_vectors_Å": [[7.871, 0.0, -6.127], [-3.935, 6.816, -6.127], [3.935, 6.816, 6.127]], "the_16_nearest_atoms_from_the_guest_by_charge_Å": {"+1": [["O", 0.0, 0.0, 1.84], ["O", 1.58, -0.93, -0.16], ["O", 0.02, 1.83, -0.16], ["O", -1.6, -0.9, -0.16], ["La", 2.0, -1.2, 2.52], ["La", 0.04, 2.33, 2.52], ["La", -2.04, -1.13, 2.52], ["O", -0.1, -2.57, -2.38], ["O", -2.18, 1.38, -2.38], ["O", 2.29, 1.2, -2.38], ["La", -1.91, -3.36, -0.73], ["La", 3.87, 0.02, -0.73], ["La", -1.96, 3.34, -0.73], ["La", 1.9, -3.4, -0.79], ["La", 1.99, 3.35, -0.79], ["La", -3.9, 0.05, -0.79]], "0": [["O", -1.63, -0.97, 0.01], ["O", 0.09, 1.94, 0.0], ["O", 0.06, -0.01, 2.0], ["O", 1.76, -0.99, 0.0], ["O", -2.11, 1.32, -2.23], ["O", -0.02, -2.54, -2.25], ["O", 2.29, 1.2, -2.26], ["La", 0.08, 2.28, 2.58], ["La", -1.95, -1.13, 2.6], ["La", 2.02, -1.18, 2.56], ["La", -1.89, 3.34, -0.61], ["La", -3.84, 0.02, -0.63], ["La", -1.87, -3.38, -0.61], ["La", 3.9, 0.01, -0.59], ["La", 1.98, -3.36, -0.63], ["La", 2.01, 3.35, -0.63]], "-1, not settled": [["O", 1.16, -1.54, 0.2], ["O", -0.75, 1.78, 0.24], ["O", 1.05, 0.62, -1.55], ["O", -0.71, -0.42, 1.86], ["La", 1.27, 2.99, -0.32], ["La", 3.23, -0.43, -0.35], ["O", -2.88, -1.6, 0.31], ["La", 1.24, -1.51, 2.7], ["La", -0.67, 1.82, 2.72], ["O", -2.93, 0.93, -2.01], ["O", -0.7, -3.02, -2.04], ["O", 3.31, 1.87, 0.2], ["La", 1.17, -1.62, -3.3], ["La", -0.82, 1.83, -3.3], ["O", 1.22, 3.07, 2.07], ["O", 3.28, -0.5, 2.06]], "-2": [["O", 1.18, -1.55, 0.15], ["O", -0.77, 1.79, 0.19], ["O", -0.76, -0.46, 1.9], ["O", 1.23, 0.73, -1.74], ["La", 1.28, 2.95, -0.3], ["La", 3.22, -0.37, -0.32], ["La", 1.23, -1.48, 2.69], ["La", -0.68, 1.79, 2.7], ["O", -2.88, -1.61, 0.3], ["O", -2.97, 0.93, -1.97], ["O", -0.74, -3.02, -1.99], ["La", 1.17, -1.56, -3.24], ["La", -0.78, 1.84, -3.26], ["O", 3.36, 1.92, 0.24], ["O", 1.2, 3.1, 2.1], ["O", 3.3, -0.5, 2.1]], "-4": [["O", 1.8, -0.8, 0.04], ["O", -1.61, -0.99, -0.59], ["O", 0.23, 1.97, 0.06], ["O", -2.02, 1.48, -2.13], ["La", -1.73, -1.01, 2.67], ["O", 0.28, -2.6, -2.09], ["O", 0.14, 0.11, 3.41], ["La", 1.98, -1.04, 2.6], ["La", 0.06, 2.27, 2.62], ["O", 2.38, 1.35, -2.15], ["La", -3.75, 0.05, -0.44], ["La", -1.69, -3.38, -0.45], ["La", -1.85, 3.31, -0.47], ["La", 2.04, -3.23, -0.41], ["La", -1.82, -1.1, -3.3], ["La", 2.09, 3.41, -0.43]], "-5": [["O", 1.73, -0.94, -0.21], ["O", -1.68, -1.0, -0.34], ["O", 0.03, 1.97, -0.2], ["La", 1.86, -1.04, 2.55], ["La", -0.02, 2.13, 2.56], ["La", -1.82, -1.08, 2.58], ["O", -2.24, 1.34, -2.13], ["O", 0.07, -2.65, -2.13], ["O", 2.28, 1.34, -2.14], ["O", 0.01, 0.01, 3.43], ["La", -3.83, 0.0, -0.43], ["La", 1.93, -3.32, -0.43], ["La", -2.0, 3.27, -0.5], ["La", -1.8, -3.39, -0.49], ["La", 1.96, 3.35, -0.43], ["La", 3.88, 0.11, -0.52]]}}}, "notes": {"on all the methods": ["Charges from +2 to −5 were calculated, in a supercell of 60 atoms whose images lie 10.0 Å apart. There, at one mean-value k-point, away from Γ, VASP relaxed 126 defect structures with PBEsol, and then, with r²SCAN, the best at each charge that the defect held. A relaxation stops, often at its first step in the second functional, once it is predicted to gain under 4 meV more in the first or 8 meV in the second (16 after its first step), and that gain is counted. One that runs out of steps may have up to 50 meV left. The size correction (after Kumagai and Oba) uses a static permittivity of 26 to 27 by axis. Of the structures in PBEsol, 76 began from random distortions, at charges of +1, 0, −1, −2, −3, −4 and −5, and two of these came to no usable end. Where PBEsol left other forms near the best there, the lowest few were relaxed in r²SCAN too. Last, twelve in PBEsol began from the best structure of a nearby charge. That stage found no clearly lower state that is counted. Since the first supercell's size can decide between close structures, one more of them, at a charge of −3, was relaxed in r²SCAN in a larger one too. No clearly lower state came of that.", "Only the nearest neighbours are listed, so longer bonds may be left out.", "Every value leaves out spin–orbit coupling, which in r²SCAN hardly changes the host's gap.", "The host was relaxed with its symmetry kept. On a coarser k-mesh that both codes took, VASP's gap with the supercell's PAW files differs from our DFT code's in HSE06 by +0.012 eV (+0.2%), and in DD-RSH-CAM by +0.013 eV (+0.2%).", "DD-RSH-CAM's share of exact exchange comes from the electronic permittivity in r²SCAN, and wasn't made self-consistent. Fitted to the screening in the random-phase approximation on r²SCAN's bands, its inverse range is 1.44 Å⁻¹.", "The search can still miss a lower structure. In 91 settled defects of a random sample, twelve further random starting structures at each charge that they held lowered the least energy at some Fermi level by over 0.1 eV in 11, in r²SCAN's first supercell. The median of those falls was 0.4 eV (17% of the gap), and the largest 1.9 eV. Counting unstable charges too, 27 of 424 states fell by over 0.1 eV. This record's values include no such further random structures.", "To scale any error here, 0.1 eV is 1.9% of this crystal's gap in HSE06. The tests and other runs of ours that the methods' notes cite mostly used earlier builds of the programs."], "on r²SCAN": ["Aligned by the mean electrostatic potential, HSE06's valence-band top lies 0.69 eV below r²SCAN's, and its conduction-band bottom 0.35 eV above r²SCAN's, whose gap is 4.24 eV with the supercell's settings. Unless it is said below, a deep level stays put while those edges move, so its depth changes by that edge's shift.", "With r²SCAN, VASP also relaxed the states that are stable or nearly so in a larger supercell, of 120 atoms whose images lie 13.6 Å apart, and corrected them likewise. That changed their energies by −0.02 eV at +1, +0.03 eV at 0, +0.05 eV at −1, +0.05 eV at −2, +0.25 eV at −3, +0.26 eV at −4 and +0.29 eV at −5. The results include those changes, while the structures and the relaxation that follows a capture are the first cell's. Any other charge takes the change of the nearest one that was repeated. Counting from the valence-band top, the first cell alone gave (+1/0) at 4.19 eV; (0/−1) at 4.56 eV; (−1/−2) at 4.82 eV; (−2/−4) at 4.95 eV; (−4/−5) at 5.08 eV. A still larger cell might move (−2/−4) by up to as much again, either way.", "The level (−2/−4) takes more than one electron at once, but there the charge −3 lies 0.09 eV higher, so near that a negative U isn't shown.", "At a charge of +1, it has 4 O at 1.84 Å, where La had 7 O at 2.37 to 2.73 Å (of which 3 O are now 3.51 Å away), and lies 0.7 Å off the site. At a charge of 0, with one unpaired electron and 90% of the atoms' spin on one Ti, it has 4 O at 1.90 to 2.02 Å, where La had 7 O at 2.37 to 2.73 Å (of which 3 O are now 3.35 to 3.44 Å away), and lies 0.6 Å off the site. At a charge of −1, it has 4 O at 1.94 to 2.03 Å, where La had 7 O at 2.37 to 2.73 Å (of which 3 O are now 3.31 to 3.71 Å away), and lies 0.9 Å off the site. At a charge of −2, with one unpaired electron and 80% of the atoms' spin on one Ti, it has 4 O at 1.95 to 2.25 Å, where La had 7 O at 2.37 to 2.73 Å (of which 3 O are now 3.31 to 3.69 Å away), and lies 0.9 Å off the site. At a charge of −4, with one unpaired electron and 51% of the atoms' spin on one Ti, it has 3 O at 1.98 Å, where La had 7 O at 2.37 to 2.73 Å (of which 4 O are now 3.28 to 3.48 Å away), and lies 0.5 Å off the site, and one O atom has moved 1.4 Å away from the defect's site.", "At a charge of 0 the defect can capture a hole from the valence-band top, which frees 4.24 eV. The atoms then move, by 2.6 amu^½ Å in mass-weighted distance, and give 1.25 eV to phonons, so the emission peaks at 2.99 eV. Of that relaxation, 0.35 eV is the correction for the cell's size, mostly for the ions' polarisation beyond it. The motion and its forces are only those within the cell. By the forces that set off that motion, the phonons' mean energy is 67 meV, and so the Huang–Rhys factor is 19. That makes the band 0.68 eV wide at half its height in the cold, and 0.74 eV at 300 K. The two states' parabolas cross 1.8 eV up, which is the classical barrier to capture without light. Any error in HSE06's gap passes into these energies. Stiff modes rule the phonons' mean energy, so the Huang–Rhys factor is a lower bound. This isn't the light of a transition within Ti's own d or f shells, which wasn't calculated. The hole is taken from its band's edge, though by this method it first traps itself in this crystal, by 0.55 eV, which would lower the zero-phonon line by as much. In our tests of an earlier version of this method in GaN, emission peaks were 0.15 to 0.9 eV too low, or 4 to 26% of its gap.", "Where Ti has a partly filled d or f shell, its levels are less sure, since r²SCAN misplaces such a shell. The spin isn't settled, since in the first supercell, with two unpaired electrons the charge of −1 lies only about 0.15 eV higher than with none. Much of the conduction-band bottom lies on La, whose 4f levels r²SCAN misplaces, so the defect's levels are less sure than usual. That near the conduction-band bottom, and at so high a charge, (−2/−4) and (−4/−5) may not lie in the gap at all, given the error of the correction for the cell's size. At a charge of −5 the correction for the cell's size is 2.2 eV. It takes the charge as a point, and hasn't been tested here at so high a charge, so what rests on that state is less sure than usual.", "O₂ is taken as no richer than at 1000 K and 1 bar, and all else is at 0 K. With the Fermi level less than 2.67 eV above the valence-band top, or less than 0.05 eV below the conduction-band bottom, its energy is below zero, so it would form until it had pushed the Fermi level back.", "The size correction reaches 2.2 eV in the first supercell, so the energy at a charge of −4 and −5 is less sure. The level (−2/−4) lies inside r²SCAN's own conduction band, and would leave the gap if it moved with that edge to HSE06's. The level (−4/−5) lies inside r²SCAN's own conduction band, and would leave the gap if it moved with that edge to HSE06's. The charge −1 is stable by only 0.11 eV, which is within this method's error, so it may not be stable at all. Its structure at a charge of −5 isn't described here, and may differ by bonds that are broken or made. HSE06 often makes so wide a gap too narrow, by a few tenths of an eV or, in the widest, by over 2 eV, so levels may lie further from one edge or both than is given, and one just inside the true gap may be missed. The edges' error also passes into the formation energies of charged states, and of those with a shallow or localised carrier.", "The chemical potentials rest on energies at 0 K in r²SCAN, by our DFT code, of the elements, the host and any competing phases, each relaxed within its symmetry and searched for lower magnetic states in small cells. Those phases were picked from lists of known and predicted crystals by earlier calculations and learned potentials' estimates, so one may have been missed. Unmeasured cells that seem to be only the host with a little of the guest weren't counted.", "The formation energy depends only on the difference between the two chemical potentials, and other pairs may give the same."], "on HSE06": ["Our DFT code then relaxed the perfect cell and ten of the defect's structures in HSE06, on the same lattice. The perfect cell's atoms moved by up to 0.01 Å, which gained 0.01 eV, and the defect's structures were given the same moves beforehand. The valence-band top and the gap of 5.23 eV are HSE06's by our DFT code for the crystal's own cell, whose atoms were relaxed likewise, but on a k-mesh and with its symmetry kept. That narrowed the gap by 0.05 eV.", "At each structure's end our DFT code searched for a lower electronic state, with the net spin free. The atoms were held in that search, so it can miss a state that is lower only once they have moved. At a charge of −3 the state that counts is that search's, with opposed moments and no net spin, and lies 0.04 eV below the state with no net spin from which the search began, which is part of its gain on relaxing.", "At a charge of −1 the defect was also relaxed from the structure and spin that it has in DD-RSH-CAM, which gave no clearly lower state that it holds tightly.", "With r²SCAN, VASP also relaxed the states that are stable or nearly so in a larger supercell, of 120 atoms whose images lie 13.6 Å apart, and corrected them likewise. That changed their energies by −0.02 eV at +1, +0.03 eV at 0, +0.05 eV at −1, +0.05 eV at −2, +0.25 eV at −3, +0.26 eV at −4 and +0.29 eV at −5. HSE06 wasn't run in that cell, and its energies at those charges are given the same changes. A still larger cell might move a level by up to as much again, either way. Any other charge takes the change of the nearest one that was repeated.", "As the Fermi level rises through the gap, the defect's charge goes from +1 to 0, then −1, then −2, then −4, then −5. (+1/0) lies 4.06 eV above the valence-band top and 1.17 eV below the conduction-band bottom. (0/−1) lies 4.76 eV above the valence-band top and 0.48 eV below the conduction-band bottom. (−1/−2) lies 4.83 eV above the valence-band top and 0.40 eV below the conduction-band bottom. (−2/−4) lies 5.15 eV above the valence-band top and 0.08 eV below the conduction-band bottom. It takes more than one electron at once, but there the charge −3 lies 0.09 eV higher, so near that a negative U isn't shown. (−4/−5) lies 5.21 eV above the valence-band top and 0.02 eV below the conduction-band bottom.", "Counting from the valence-band top, the study from r²SCAN's energies, in HSE06's gap of 5.28 eV on r²SCAN's structure, has (+1/0) at 4.24 eV; (0/−1) at 4.59 eV; (−1/−2) at 4.81 eV; (−2/−4) at 5.05 eV; (−4/−5) at 5.11 eV.", "At a charge of +1, it has 4 O at 1.82 Å, where La had 7 O at 2.36 to 2.73 Å (of which 3 O are now 3.53 Å away), and lies 0.7 Å off the site. At a charge of 0, with one unpaired electron and 86% of the atoms' spin on one Ti, it has 4 O at 1.89 to 2.02 Å, where La had 7 O at 2.36 to 2.73 Å (of which 3 O are now 3.36 to 3.44 Å away), and lies 0.6 Å off the site. At a charge of −1, it has 4 O at 1.94 to 2.03 Å, where La had 7 O at 2.36 to 2.73 Å (of which 3 O are now 3.37 to 3.74 Å away), and lies 0.9 Å off the site. At a charge of −2, with one unpaired electron and 76% of the atoms' spin on one Ti, it has 4 O at 1.94 to 2.28 Å, where La had 7 O at 2.36 to 2.73 Å (of which 3 O are now 3.34 to 3.72 Å away), and lies 0.9 Å off the site. At a charge of −4, with one unpaired electron and 72% of the atoms' spin on one Ti, it has 3 O at 1.98 to 2.05 Å, where La had 7 O at 2.36 to 2.73 Å (of which 4 O are now 3.24 to 3.51 Å away), and lies 0.5 Å off the site, and one O atom has moved 1.4 Å away from the defect's site.", "The defect's own relaxation in HSE06 gained 0.04 eV at +1, 0.01 eV at 0, 0.01 eV at −1, 0.03 eV at −2, 0.06 eV at −3, 0.10 eV at −4 and 0.03 eV at −5.", "At a charge of 0 the defect can capture a hole from the valence-band top, which frees 4.06 eV. The atoms then move, by 2.8 amu^½ Å in mass-weighted distance, and give 1.46 eV to phonons, so the emission peaks at 2.60 eV. Of that relaxation, 0.37 eV is the correction for the cell's size, mostly for the ions' polarisation beyond it. The motion and its forces are only those within the cell. By the forces that set off that motion, the phonons' mean energy is 68 meV, and so the Huang–Rhys factor is 22. That makes the band 0.74 eV wide at half its height in the cold, and 0.80 eV at 300 K. The two states' parabolas cross 1.2 eV up, which is the classical barrier to capture without light. Any error in HSE06's gap passes into these energies. Stiff modes rule the phonons' mean energy, so the Huang–Rhys factor is a lower bound. This isn't the light of a transition within Ti's own d or f shells, which wasn't calculated. This hybrid's light, as it's calculated here, wasn't checked against measurement.", "Where Ti has a partly filled d or f shell, its levels are less sure, since its starting structures and spins come from semilocal functionals, and a hybrid too can misplace such a shell. Much of the conduction-band bottom lies on La, whose 4f levels r²SCAN misplaces, so the defect's levels are less sure than usual. That near the conduction-band bottom, and at so high a charge, (−2/−4) and (−4/−5) may not lie in the gap at all, given the error of the correction for the cell's size. At a charge of −5 the correction for the cell's size is 1.4 eV. It takes the charge as a point, and hasn't been tested here at so high a charge, so what rests on that state is less sure than usual.", "The charge −1 is stable by only 0.04 eV, which is within this method's error, so it may not be stable at all. HSE06 often makes so wide a gap too narrow, by a few tenths of an eV or, in the widest, by over 2 eV, so levels may lie further from one edge or both than is given, and one just inside the true gap may be missed."], "on DD-RSH-CAM": ["Our DFT code then relaxed the perfect cell and nine of the defect's structures in DD-RSH-CAM, on the same lattice. The perfect cell's atoms moved by up to 0.01 Å, which gained 0.03 eV, and the defect's structures were given the same moves beforehand. The valence-band top and the gap of 6.23 eV are DD-RSH-CAM's by our DFT code for the crystal's own cell, whose atoms were relaxed likewise, but on a k-mesh and with its symmetry kept. That narrowed the gap by 0.07 eV. DD-RSH-CAM's share of exact exchange falls from 100% at short range to 22% at long range, which is the inverse of the crystal's electronic permittivity, and is half way between at 0.3 Å.", "At each structure's end our DFT code searched for a lower electronic state, with the net spin free. The atoms were held in that search, so it can miss a state that is lower only once they have moved. At a charge of −3 the state that counts is that search's, with opposed moments and no net spin, and lies 0.23 eV below the state with no net spin from which the search began, which is part of its gain on relaxing.", "With r²SCAN, VASP also relaxed the states that are stable or nearly so in a larger supercell, of 120 atoms whose images lie 13.6 Å apart, and corrected them likewise. That changed their energies by −0.02 eV at +1, +0.03 eV at 0, +0.05 eV at −1, +0.05 eV at −2, +0.25 eV at −3, +0.26 eV at −4 and +0.29 eV at −5. DD-RSH-CAM wasn't run in that cell, and its energies at those charges are given the same changes. A still larger cell might move a level by up to as much again, either way. Any other charge takes the change of the nearest one that was repeated.", "As the Fermi level rises through the gap, the defect's charge goes from +1 to 0, then −2, then −4, then −5. (+1/0) lies 4.55 eV above the valence-band top and 1.68 eV below the conduction-band bottom. (0/−2) lies 5.58 eV above the valence-band top and 0.66 eV below the conduction-band bottom. It takes more than one electron at once, but there the charge −1 lies 0.01 eV higher, so near that a negative U isn't shown. (−2/−4) lies 5.86 eV above the valence-band top and 0.37 eV below the conduction-band bottom. It takes more than one electron at once, but there the charge −3 lies 0.04 eV higher, so near that a negative U isn't shown. (−4/−5) lies 6.02 eV above the valence-band top and 0.21 eV below the conduction-band bottom.", "Counting from the valence-band top, the study from r²SCAN's energies, in HSE06's gap of 5.3 eV, has (+1/0) at 4.24 eV; (0/−1) at 4.59 eV; (−1/−2) at 4.81 eV; (−2/−4) at 5.05 eV; (−4/−5) at 5.11 eV. That puts (+1/0) 1.05 eV, (0/−1) 0.70 eV, (−1/−2) 0.47 eV, (−2/−4) 0.23 eV and (−4/−5) 0.18 eV below HSE06's conduction-band bottom.", "At a charge of +1, it has 4 O at 1.81 Å, where La had 7 O at 2.36 to 2.73 Å (of which 3 O are now 3.56 Å away), and lies 0.8 Å off the site. At a charge of 0, with one unpaired electron and 88% of the atoms' spin on one Ti, it has 4 O at 1.89 to 2.01 Å, where La had 7 O at 2.36 to 2.73 Å (of which 3 O are now 3.38 to 3.46 Å away), and lies 0.6 Å off the site. At a charge of −2, with one unpaired electron and 75% of the atoms' spin on one Ti, it has 4 O at 1.94 to 2.27 Å, where La had 7 O at 2.36 to 2.73 Å (of which 3 O are now 3.38 to 3.74 Å away), and lies 0.9 Å off the site. At a charge of −4, with one unpaired electron and 78% of the atoms' spin on one Ti, it has 3 O at 1.98 to 2.07 Å, where La had 7 O at 2.36 to 2.73 Å (of which 4 O are now 3.25 to 3.51 Å away), and lies 0.4 Å off the site, and 2 O atoms have moved 1.1 to 1.3 Å off their sites. At a charge of −5, it has 3 O at 1.93 Å, where La had 7 O at 2.36 to 2.73 Å (of which 4 O are now 3.41 to 3.48 Å away), and lies 0.4 Å off the site, and one O atom has moved 1.5 Å away from the defect's site.", "The defect's own relaxation in DD-RSH-CAM gained 0.08 eV at +1, 0.02 eV at 0, 0.19 eV at −1, 0.06 eV at −2, 0.29 eV at −3, 0.25 eV at −4 and 0.12 eV at −5.", "At a charge of 0 the defect can capture a hole from the valence-band top, which frees 4.55 eV. The atoms then move, by 3.1 amu^½ Å in mass-weighted distance, and give 1.64 eV to phonons, so the emission peaks at 2.92 eV. Of that relaxation, 0.39 eV is the correction for the cell's size, mostly for the ions' polarisation beyond it. The motion and its forces are only those within the cell. By the forces that set off that motion, the phonons' mean energy is 69 meV, and so the Huang–Rhys factor is 24. That makes the band 0.79 eV wide at half its height in the cold, and 0.85 eV at 300 K. The two states' parabolas cross 1.3 eV up, which is the classical barrier to capture without light. Any error in DD-RSH-CAM's gap passes into these energies. Stiff modes rule the phonons' mean energy, so the Huang–Rhys factor is a lower bound. This isn't the light of a transition within Ti's own d or f shells, which wasn't calculated. This hybrid's light, as it's calculated here, wasn't checked against measurement.", "Where Ti has a partly filled d or f shell, its levels are less sure, since its starting structures and spins come from semilocal functionals, and a hybrid too can misplace such a shell. Much of the conduction-band bottom lies on La, whose 4f levels r²SCAN misplaces, so the defect's levels are less sure than usual. That near the conduction-band bottom, and at so high a charge, (−4/−5) may not lie in the gap at all, given the error of the correction for the cell's size. At a charge of −5 the correction for the cell's size is 1.4 eV. It takes the charge as a point, and hasn't been tested here at so high a charge, so what rests on that state is less sure than usual.", "In our tests on oxides of Zn, Cd or main-group metals, DD-RSH-CAM's gap was usually wider than the measured one, in nine of them by 0.7 eV on average. So this gap may be too wide, and levels may lie nearer one edge or both than is given."]}, "run_times": ["HSE06 single point, with a search for lower states, in our DFT code, 2 runs (60 atoms): 222 to 315 s each on 8 vCPUs (AMD EPYC, Intel Xeon).", "HSE06 relaxation, with a search for lower states, in our DFT code, 11 runs (60 atoms): 194 to 3,897 s each on 8 vCPUs (AMD EPYC, Intel Xeon).", "HSE06 band edges of the host in our DFT code (5 atoms): 12 s on 16 vCPUs (AMD EPYC).", "HSE06 relaxation of the host's own cell in our DFT code (5 atoms): 23 s on 8 vCPUs (AMD EPYC).", "HSE06 band edges of the host in our DFT code (5 atoms): 26 s on 8 vCPUs (AMD EPYC).", "DD-RSH-CAM single point, with a search for lower states, in our DFT code, 2 runs (60 atoms): 189 to 382 s each on 8 vCPUs (AMD EPYC, Intel Xeon).", "DD-RSH-CAM relaxation, with a search for lower states, in our DFT code, 10 runs (60 atoms): 399 to 8,324 s each on 8 vCPUs (AMD EPYC, Intel Xeon).", "DD-RSH-CAM band edges of the host in our DFT code (5 atoms): 14 s on 16 vCPUs (AMD EPYC).", "DD-RSH-CAM relaxation of the host's own cell in our DFT code (5 atoms): 40 s on 8 vCPUs (Intel Xeon).", "DD-RSH-CAM band edges of the host in our DFT code (5 atoms): 98 s on 8 vCPUs (Intel Xeon).", "HSE06 single point of a reference in our DFT code, 2 runs (2 to 4 atoms): 37 to 67 s each on 8 vCPUs (AMD EPYC).", "r²SCAN single point, with a search for lower states, in our DFT code, 7 runs (60 atoms): 42 to 231 s each on 8 vCPUs (AMD EPYC, Intel Xeon).", "r²SCAN single point of a reference in our DFT code, 2 runs (2 to 4 atoms): 5 to 6 s each on 8 vCPUs (AMD EPYC).", "G₀W₀ of the host in our DFT code (5 atoms): 14 s on 16 vCPUs (AMD EPYC).", "G₀W₀ of a doped supercell in our DFT code, 4 runs (60 atoms): 65 to 112 s each on 16 vCPUs (AMD EPYC)."]}